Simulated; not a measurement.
{"formula": "RbScGeS3", "space_group": "P2_1/m", "property": "effective masses", "method": {"name": "r²SCAN+rVV10 without spin–orbit coupling or phonons, as the bare bands' conductivity masses, averaged over each edge's carriers at 300 K", "program": "The DFT code and BoltzTraP2 26.3.1", "known_error": "In our tests against HSE06 with spin–orbit coupling, r²SCAN's mean masses were 8% off for the electrons of 12 semiconductors and 13% off for the holes of nine, which were mostly too light."}, "notes": ["A carrier's mass is the harmonic mean over directions.", "The distance to the next band is the least at one k-point, among the states within 0.1 eV of the edge.", "Values are capped at 50 mₑ. A heavier mass is only rough, and the interpolation's noise can make it far too light.", "Coordinates of k are in the reciprocal axes of the conventional cell.", "The remaining notes are on the crystal's structure and ground state.", "The gap in r²SCAN+rVV10 is typically 20 to 30% too narrow, by our tests."], "values": {"electron_mass_mₑ": 0.56, "electron_masses_by_direction_mₑ": {"along b": 0.21, "at 9° from a": 3.5, "at 9° from the normal to the ab plane": 4.7}, "electron_density_of_states_mass_mₑ": 1.2, "effective_density_of_conduction_states_at_300_K_per_cm3": 3.1e+19, "conduction_bottom_at": "Γ", "distance_to_the_next_conduction_band_eV": 0.1, "hole_mass_mₑ": 1.2, "hole_masses_by_direction_mₑ": {"along b": 0.6, "along [101]": 1.2, "at 14° from [10−1]": "over 50"}, "hole_density_of_states_mass_mₑ": 3.9, "effective_density_of_valence_states_at_300_K_per_cm3": 1.9e+20, "valence_top_at": "near k = (0.48, 0.08, −0.49)", "distance_to_the_next_valence_band_eV": 0.93}, "structure": {"cell": {"a": 8.331, "b": 3.746, "c": 10.473, "beta": 111.63}, "sites": [["Rb", "2e", 0.2255, 0.25, 0.269], ["Sc", "2e", 0.6281, 0.25, 0.1514], ["Ge", "2e", 0.135, 0.25, 0.5617], ["S", "2e", 0.1336, 0.25, 0.7807], ["S", "2e", 0.5972, 0.25, 0.9018], ["S", "2e", 0.6626, 0.25, 0.4114]], "relaxed_in": "r²SCAN+rVV10", "starting_structure": "a calculated one from the Open Quantum Materials Database"}, "ground_state": {"method": "r²SCAN+rVV10", "program": "dft", "energy_above_hull_meV_per_atom": 27, "magnetic_order": "none"}, "notes_on_the_results": {"notes": ["Holes, whose edge lies at a point near k = (0.48, 0.08, −0.49): 0.60 mₑ along b, 1.16 along [101] and 250 at 14° from [10−1], with a harmonic mean of 1.18. Their density-of-states mass, with all bands and valleys, is 3.91 mₑ. At the edge's own wavevector, the next band lies 1.27 eV lower. Among the states within 0.1 eV of the edge, that vertical distance falls to about 0.93 eV."]}, "run_times": {"this_property": ["r²SCAN+rVV10 single point with band energies, 6 runs (12 atoms, 36 k-points): from 5 s (bands at 190 k-points) to 19 s (bands at 267 k-points) on 16 vCPUs, summing to 58 s.", "r²SCAN+rVV10 single point with band energies (12 atoms, 36 k-points, bands at 1 k-point): 10 s on 4 vCPUs (Intel Xeon).", "BoltzTraP2, band interpolation and Boltzmann transport (12 atoms, 3 bands, 736 irreducible k-points): 26 s on 4 vCPUs (Intel Xeon).", "Together these used 18 vCPU-minutes."]}}